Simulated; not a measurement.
{"formula": "LaAu(CO3)2", "space_group": "C2/c", "property": "dielectric response", "method": {"name": "r²SCAN perturbation theory, at 0 K", "program": "dft", "known_error": "In our tests against measurements, in r²SCAN, electronic permittivities under 5, in transition metals' compounds, were typically 10% off (4 crystals), and static ones under 20 were 4% off (85, mostly measured at room temperature)."}, "notes": ["The indices and the reflectance, at normal incidence, hold well below the gap and above the vibrations, and the polarisability is by Clausius and Mossotti's relation. A single permittivity is a mean over directions, and the single index and the reflectance follow from the mean electronic permittivity. The principal indices are listed lowest first, and the birefringence is their spread.", "Tensors have x along a and y in the plane of a and b, and a Born tensor is that of the atom at its site's listed position, with a row for each direction of the field. An element's sites are numbered in the structure's order.", "The listed frequencies are harmonic, at Γ and transverse, with each degenerate set given once. Stability away from Γ wasn't calculated.", "The values leave out spin–orbit coupling.", "The remaining notes are on the crystal's structure and ground state.", "In our tests on compounds of Rh, Ir, Pd, Pt or Au with oxygen or a halogen, the gap in r²SCAN was typically 30 to 50% narrower than HSE06's, which may itself be too wide.", "With spin–orbit coupling a gap in r²SCAN is usually too narrow, so it needn't be nearer the real one than the gap without."], "structure": {"cell": {"a": 9.75, "b": 9.218, "c": 7.805, "beta": 124.48}, "sites": [["La", "4e", 0, 0.0831, 0.25], ["Au", "4e", 0, 0.5907, 0.25], ["C", "8f", 0.24, 0.3646, 0.205], ["O", "8f", 0.1239, 0.0923, 0.6278], ["O", "8f", 0.1446, 0.2748, 0.2062], ["O", "8f", 0.2141, 0.4241, 0.0366]], "relaxed_in": "r²SCAN", "starting_structure": "a calculated one from the Alexandria database"}, "values": {"static_permittivity": 8.51, "electronic_permittivity": 3.2, "ionic_permittivity": 5.31, "refractive_index": 1.79, "principal_refractive_indices": [1.719, 1.753, 1.888], "birefringence": 0.169, "reflectance_below_the_gap": 0.08, "electronic_polarisability_Å3_per_formula_unit": 14.6, "static_permittivity_tensor": [[8.87, 0, -0.13], [0, 8.3, 0], [-0.13, 0, 8.35]], "electronic_permittivity_tensor": [[3.1, 0, 0.1], [0, 2.95, 0], [0.1, 0, 3.54]], "born_charges_e": [{"site": "La", "mean": 4.57, "tensor": [[4.74, 0, -0.24], [0, 4.58, 0], [-0.29, 0, 4.4]]}, {"site": "Au", "mean": 0.84, "tensor": [[0.36, 0, 0.39], [0, 0.31, 0], [0.42, 0, 1.85]]}, {"site": "C", "mean": 2.5, "tensor": [[2.25, 1.24, 0.5], [1.37, 1.92, 0.04], [-0.16, -0.4, 3.34]]}, {"site": "O1", "mean": -1.94, "tensor": [[-1.56, -0.6, -0.55], [-0.59, -1.29, -0.35], [-0.33, -0.35, -2.98]]}, {"site": "O2", "mean": -1.8, "tensor": [[-2.19, -1.36, 0.11], [-1.35, -2.17, 0.16], [0.18, 0.18, -1.03]]}, {"site": "O3", "mean": -1.47, "tensor": [[-1.05, -0.44, -0.13], [-0.53, -0.9, 0.2], [0.24, 0.48, -2.47]]}], "infrared_active_frequencies_cm-1": [51, 52, 112, 121, 125, 142, 151, 172, 174, 182, 200, 248, 251, 379, 385, 672, 674, 780, 781, 799, 804, 1111, 1112, 1327, 1375, 1537, 1573], "permittivity_that_each_adds": [0.61, 0.37, 0.09, 0.5, 0.36, 0.22, 0.02, 0.42, 0.34, 0.43, 0.0, 0.58, 0.64, 0.0, 0.26, 0.0, 0.0, 0.02, 0.01, 0.01, 0.0, 0.0, 0.0, 0.23, 0.0, 0.1, 0.08], "other_optical_frequencies_cm-1": [45, 48, 73, 76, 88, 107, 125, 132, 146, 154, 167, 168, 201, 209, 246, 249, 377, 390, 680, 680, 780, 781, 796, 802, 1114, 1116, 1369, 1381, 1547, 1559], "highest_polar_longitudinal_frequency_cm-1": 1635}, "ground_state": {"method": "r²SCAN", "program": "dft", "energy_above_hull_meV_per_atom": 64, "magnetic_order": "none"}, "notes_on_the_results": {"notes": ["Of the 5.31 that the ions add to the mean permittivity, 0.64 comes from the vibration at 251 cm⁻¹ (kinetic energy 69% O, 17% La and 12% C), 0.61 from that at 51 cm⁻¹ (38% La, 37% Au and 23% O) and 0.58 from that at 248 cm⁻¹ (72% O, 14% La and 12% C). The polar vibrations' mean frequency, weighted by what each adds and taken over inverse squares, is 102 cm⁻¹.", "The lowest optical vibration's kinetic energy is 64% Au, 21% La and 13% O, and the highest one's 72% C and 28% O.", "The structure's symmetry forbids piezoelectricity."]}, "run_times": {"this_property": ["r²SCAN DFPT Γ-point phonons, permittivity and Born charges with their ground state (20 atoms, 32 k-points, further k-points of its own for the field's response): 36 s on 16 vCPUs (AMD EPYC)."]}}